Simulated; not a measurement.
{"formula": "Bi3IrO7", "space_group": "Cmcm", "property": "lattice thermal conductivity", "of": {"temperature_K": 300}, "method": {"name": "harmonic phonons by finite displacements in r²SCAN", "program": "Our DFT code for the forces and phonopy 4.13 for the interpolation, with our own scripts for the force constants and sums", "known_error": "In our tests of r²SCAN, 11 of 136 crystals with a measured structure had an imaginary mode, and in 7 crystals whose lowest mode was at 20i to 73i cm⁻¹, VASP's lay within 9 cm⁻¹ of it."}, "notes": ["The electrons are smeared by 0.15 eV, which weakens any anomaly that comes from the Fermi surface.", "The k-points can move a metal's low modes far: in our tests a denser mesh raised one by half in one metal, and made a large imaginary one real in another.", "The spectrum is that of this magnetic state, and weak moments that the real metal lacks could hide an instability.", "Wavevectors q are in the reciprocal axes of the conventional cell. After ≡ comes the shortest equivalent one.", "The vibrations are calculated without spin–orbit coupling, which can shift them with such heavy atoms.", "The remaining notes are on the crystal's structure and ground state.", "Without a U, r²SCAN can turn an insulating oxide or halide with moments into a metal.", "r²SCAN can give a metal moments that are too large, or that the real one lacks, and can choose the wrong order."], "caution": "Some of these results are doubtful; see the notes after them.", "values": {"conductivity_W_per_m_K": null}, "structure": {"cell": {"a": 7.701, "b": 10.678, "c": 7.5}, "sites": [["Bi", "4a", 0, 0, 0], ["Bi", "8g", 0.2352, 0.2634, 0.25], ["Ir", "4b", 0, 0.5, 0], ["O", "4c", 0, 0.137, 0.25], ["O", "4c", 0, 0.4407, 0.25], ["O", "4c", 0, 0.8629, 0.25], ["O", "16h", 0.1918, 0.3781, 0.5308]], "relaxed_in": "r²SCAN", "starting_structure": "a calculated one from the Alexandria database"}, "ground_state": {"method": "r²SCAN", "program": "our DFT code", "energy_above_hull_meV_per_atom": 32, "magnetic_order": "ferromagnetic", "kind_of_order_is_decided_in_this_method": false}, "notes_on_the_results": {"notes": ["No conductivity was calculated, since the Boltzmann equation needs every phonon to be real.", "The imaginary modes weren't calculated again with more k-points, although too few can make one where the bands are steep.", "There are imaginary modes at 6 of the 6 wavevectors that were calculated. The lowest calculated mode is 141i cm⁻¹ at the zone-boundary point q = (1, 0, 0) ≡ (0, 1, 0). It has 87% of its kinetic energy on O and 13% on Bi, and moves the atoms mostly along c. O moves furthest. So in r²SCAN the crystal would distort at 0 K, but that functional can invent such a mode in a magnetic metal. In our test it gave a stable ferromagnet (hcp Co) a mode of about 250i cm⁻¹ in two codes, where PBEsol has a real one at 266 cm⁻¹.", "The remaining notes are on the crystal's structure and ground state.", "The crystal lies 32 meV per atom above another structure of this formula, one built by analogy with a form of Bi₃SbO₇, in space group P-1.", "The magnetic order is undecided, since the lowest states are too close to rank with confidence.", "Spin–orbit coupling takes the ground state's largest spin moment from 0.29 to 0.20 μB."]}, "run_times": {"this_property": ["Our DFT code, r²SCAN single point, 93 runs (spin-polarised): from 22 s (22 atoms, 128 k-points) to 5.0 min (44 atoms, 64 k-points) on 16 vCPUs (AMD EPYC), summing to 4.4 h.", "phonopy, phonon spectrum and thermal properties from given force constants (22 atoms): 2 s on 4 vCPUs (Intel Xeon).", "phonopy, phonon density of states from given force constants (22 atoms): 2 s on 4 vCPUs (Intel Xeon).", "Together these used 71 vCPU-hours."]}}